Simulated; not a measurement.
{"fragment": "W((CH3)3CN)(N(CH3)2)2", "formula": "WC8H21N3", "face": "tetragonal WSi₂(112)", "about": "Part of a network of reactions for the thermal atomic layer deposition of WSi2 on itself. The slab was cut from the crystal at rev-vdW-DF2's lattice (a = 3.226, c = 7.858 Å), and is 8.4 Å thick, with its lowest 57% of atoms held and Si outermost. In rev-vdW-DF2 it had the lowest surface energy of 19 endings of 9 low-index faces that aren't polar, each in its smallest cell, at chemical potentials midway between those of the film's equilibria with its two neighbouring solids. In rev-vdW-DF2's tests of this slab with Cl, CO and an adatom, a finer k-mesh than the energies' moved an energy of adsorption by up to 0.005 eV (0.3%), a wider cell (where the site was the same) by 0.04 eV (2.4%), and more held layers by 0.09 eV (5.5%), where the percentages are of those energies' mean size. Its outer atoms shift off their symmetric places, in patterns that lie within 0.02 eV a cell of one another. The film is taken to be this form of the crystal, though it may grow in another, or be amorphous.", "method": "Plane-wave PAW DFT. rev-vdW-DF2 made the structures and vibrations, from starts that learned potentials proposed, and r²SCAN+rVV10, optB88-vdW and RPBE are single points on those structures. optB88-vdW is close kin to rev-vdW-DF2, so their agreement shows little, and RPBE has no dispersion, so it binds large fragments too weakly. A star marks what is adsorbed. Each fragment is alone in its cell on a clean face, where a film that grows is crowded and rough. Energies are electronic, with no zero-point energy unless they say so. The slab is W32Si80, with its lowest 64 atoms held, in a cell of 1.66 nm² by 27.5 Å, with a dipole correction. Its k-mesh is 2×2 shifted for structures and 3×3 shifted for energies, which are extrapolated from a Gaussian smearing of 0.2 eV. Each energy had a search for lower electronic states. rev-vdW-DF2's also tested for a magnet, and the other methods have spin only where it found one. Free molecules and solids were relaxed in rev-vdW-DF2 too, in cells and meshes of their own, and each method has one cutoff for them and the slab. Atoms count as bonded within 1.22 times the sum of their covalent radii plus 0.1 Å, and hollows of different stacking aren't told apart. Wavenumbers are with the slab held still, so by the reduced mass the stretch of a bond to one of its atoms is too low, by up to about half where that atom is much the lighter.", "search": "The learned potential PET-MAD relaxed 112 starts, which were made by docking it at random sites. It then tried 96 changes to the lowest. Another learned potential relaxed 144 more starts. DFT relaxed 3 of the proposed structures.", "known_errors": ["Against 9 binding energies of H, O and small molecules on Ru, Rh and Ir, derived from measurements, the mean absolute error was 0.33 eV (29% of the mean size) in rev-vdW-DF2, 0.49 (43%) in r²SCAN+rVV10, 0.33 (29%) in optB88-vdW and 0.29 (25%) in RPBE. In rev-vdW-DF2, all of them were too strong. RPBE's error is mostly that of NH₃ and two alkanes, which it binds too weakly or not at all. In rev-vdW-DF2, 7 differences between them of over 0.2 eV (0.61 on average) were 25% off, and 100% had the right sign. So rev-vdW-DF2 missed our pass mark (0.2 eV and 25%, with differences under 50% off and 85% right in sign). Trends between faces are barely tested. No measured case had a halogen, a precursor or a large ligand, or was on Mo or a compound.", "In all 26 whole reactions that were checked against tabulated enthalpies (of metal halides, carbonyls and RuO₄), all four methods put the way from the gaseous precursor to the film too far uphill, by a mean 1.6 to 1.9 eV a molecule (47% to 57% of the mean size). Their spread doesn't show this error, and how it's shared among the steps is unknown.", "A random 75 early fragments were searched again, about three times as hard and from another seed. In rev-vdW-DF2 that found a state over 0.1 eV lower (3% of a mean formation energy) in 6 of them, by at most 0.8 eV. The larger ones among them had had about 50 to 65 starts on PET-MAD, where later ones have 112."], "first_starts_that_became_something_else_on_PET-MAD": {"W((CH3)3CN)(N(CH3)2)* + N(CH3)2*": 6, "W((CH3)3CN)* + 2 N(CH3)2*": 1, "WH((CH3)3CN)(CH3NCH2)(N(CH3)2)*": 1}, "formation_energy_eV": {"reaction": "W(solid) + 8 CH4(g) + 3 NH3(g) → W((CH3)3CN)(N(CH3)2)2* + 10 H2(g)", "rev-vdW-DF2": 4.04, "r²SCAN+rVV10": 4.67, "optB88-vdW": 3.76, "RPBE": 7.8, "range": "4.04 eV, 80% of their mean size (0.91 eV without RPBE)", "signs": "agree"}, "in_rev-vdW-DF2": {"bonded": "W to 5 Si and 2 W; N to 1 Si (×2)", "bonds_to_the_slab_Å": {"W1–Si(s)": [2.5, 2.82, 2.86, 2.88, 2.89], "W1–W(s)": [3.29, 3.3], "N20–Si(s)": [1.83], "N29–Si(s)": [1.83]}, "own_bonds_Å": {"C2–C6": 1.54, "C6–C7": 1.54, "C6–C11": 1.54, "W1–N15": 1.78, "C6–N15": 1.44, "W1–N20": 2.36, "C16–N20": 1.48, "N20–C21": 1.48, "W1–N29": 2.35, "C25–N29": 1.48, "N29–C30": 1.48}, "bader_charge_e": -0.71, "bader_charges_e": {"W1": 1.25, "C2": 0.03, "C6": 0.4, "C7": 0.02, "C11": 0.02, "N15": -1.05, "C16": 0.3, "N20": -1.35, "C21": 0.29, "C25": 0.3, "N29": -1.35, "C30": 0.29}, "work_function_eV": {"clean": 4.64, "with_it": 3.53}, "d_band_centre_of_the_bonded_atoms_when_clean_eV": -0.3, "largest_move_of_a_slab_atom_Å": 0.19, "poses_and_their_eV_above_it_on_the_structures_mesh": [["W to 5 Si and 2 W; N to 1 Si (×2)", 0.0], ["W to 5 Si and 2 W; N to 1 Si (×3)", 0.49]], "structure_Å": "W1 0.00 0.00 1.01; C2 0.76 0.77 4.89; H3 1.23 1.26 5.76; H4 -0.32 0.93 4.94; H5 0.96 -0.31 4.95; C6 1.35 1.36 3.59; C7 2.87 1.13 3.55; H8 3.12 0.06 3.58; H9 3.35 1.62 4.42; H10 3.30 1.56 2.63; C11 1.09 2.88 3.54; H12 1.50 3.31 2.61; H13 0.02 3.11 3.59; H14 1.59 3.37 4.39; N15 0.74 0.74 2.45; C16 -2.91 -0.49 2.54; H17 -2.40 -0.68 3.50; H18 -3.94 -0.13 2.75; H19 -3.00 -1.42 1.97; N20 -2.17 0.52 1.77; C21 -2.22 1.80 2.52; H22 -3.27 2.13 2.63; H23 -1.66 2.57 1.97; H24 -1.77 1.67 3.51; C25 -0.49 -2.90 2.55; H26 -0.68 -2.38 3.51; H27 -0.13 -3.92 2.76; H28 -1.43 -2.98 1.98; N29 0.52 -2.15 1.78; C30 1.80 -2.20 2.52; H31 2.58 -1.65 1.97; H32 2.13 -3.25 2.64; H33 1.67 -1.75 3.51; Si(s) -0.15 -0.17 -1.81; W(s) -0.94 2.26 -1.20; W(s) 2.27 -0.94 -1.20; Si(s) 1.43 1.46 -0.43; Si(s) -1.73 -1.75 -0.51; Si(s) -2.59 0.77 0.01; Si(s) 0.76 -2.57 0.01"}, "run_times": ["a search for a fragment's poses with the learned potential PET-MAD (145 atoms): 1,285 s on 16 vCPUs (AMD EPYC).", "relaxations with a learned potential, and not DFT (145 atoms): 19 s on one shared H100.", "rev-vdW-DF2 relaxation of a slab, 4 runs (112 to 145 atoms): 51 to 2,322 s each on 16 vCPUs (AMD EPYC, Intel Xeon).", "rev-vdW-DF2 single point on a slab, with a search for lower electronic states, 3 runs (112 to 145 atoms): 35 to 469 s each on 16 vCPUs (AMD EPYC, Intel Xeon).", "r²SCAN+rVV10 single point on a slab, with a search for lower electronic states, 2 runs (112 to 145 atoms): 165 to 205 s each on 16 vCPUs (AMD EPYC).", "optB88-vdW single point on a slab, with a search for lower electronic states, 2 runs (112 to 145 atoms): 110 to 393 s each on 16 vCPUs (AMD EPYC, Intel Xeon).", "RPBE single point on a slab, with a search for lower electronic states, 2 runs (112 to 145 atoms): 62 to 118 s each on 16 vCPUs (AMD EPYC, Intel Xeon).", "rev-vdW-DF2 force constants of an adsorbate by finite differences in the DFT code, 6 runs (145 atoms): 659 to 3,207 s each on 16 vCPUs (AMD EPYC, Intel Xeon)."]}